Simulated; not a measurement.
{"formula": "Ta2AuC", "space_group": "R-3m", "property": "electric field gradients and quadrupole couplings", "method": {"name": "r²SCAN", "program": "dft", "known_error": "These runs use's own PAW data, which differ from the ground state's."}, "notes": ["The gradients are for atoms at rest. Vzz is the tensor's principal value of largest size. A coupling is the size of eQVzz/h, for the isotope's tabulated quadrupole moment Q (Stone, IAEA, INDC(NDS)-0833, 2021).", "Spin–orbit coupling is left out, which can move the gradients at and beside Ta and Au. In our tests it moved some heavy elements' by next to nothing, and Bi's in Bi₂Se₃ by over half."], "caution": "Some of these results are doubtful; see the notes after them.", "structure": {"cell": {"a": 3.137, "c": 20.782}, "sites": [["Ta", "6c", 0, 0, 0.2241], ["Au", "3a", 0, 0, 0], ["C", "3b", 0, 0, 0.5]], "relaxed_in": "r²SCAN", "starting_structure": "a calculated one from the Alexandria database"}, "values": {"sites": {"Ta": {"Vzz_1e21_V_per_m2": 6.32, "asymmetry": 0.0, "isotope": "181Ta", "quadrupole_coupling_size_MHz": 485, "highest_NQR_line_MHz": 104}, "Au": {"Vzz_1e21_V_per_m2": -36.3, "asymmetry": 0.0, "Vzz_axis": "along c", "isotope": "197Au", "quadrupole_coupling_size_MHz": 480, "highest_NQR_line_MHz": 240}, "C": {"Vzz_1e21_V_per_m2": 0.08, "asymmetry": 0.0}}}, "ground_state": {"method": "r²SCAN", "program": "dft", "energy_above_hull_meV_per_atom": 40, "magnetic_order": "none"}, "notes_on_the_results": {"notes": ["By Löwdin's projections in the DFT code, Au's d orbitals hold 9.55 electrons, and dxy + dx²−y² − (dxz + dyz)/2 − dz² is +0.11, with z along the axis of Vzz. These counts move charge from anions to cations, so they compare only between sites with like neighbours, and to about 0.03 electron. A positive imbalance makes Vzz more positive, but uneven p orbitals, which aren't counted, often outweigh it.", "The gradient at Au is less sure than the known error says. Those of linear gold(I) were 11 to 38% too small, and those of square-planar gold(III) up to 1.9 mm/s off, most of all where the measured one is near zero.", "At Ta and C, a coarser mesh of k-points may change the gradient by up to a quarter, or by 0.04 × 10²¹ V/m² where it is small."]}, "run_times": {"this_property": ["r²SCAN single point with electric field gradients (4 atoms, 21,296 k-points): 1.7 min on 4 vCPUs (Intel Xeon).", "r²SCAN single point with electric field gradients on a coarser k-mesh as a check (4 atoms, 8,000 k-points): 36 s on 4 vCPUs (Intel Xeon).", "r²SCAN single point (4 atoms, 4,624 k-points): 23 s on 4 vCPUs (AMD EPYC).", "Together these used 11 vCPU-minutes."]}}